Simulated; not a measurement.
{"formula": "Zr2Ag", "space_group": "C2/m", "property": "electric field gradients and quadrupole couplings", "method": {"name": "r²SCAN", "program": "dft", "known_error": "In our tests on 74 crystals, 83 quadrupole couplings of various elements lay typically 10% from the measured ones, and within 25% four times in five, though small ones can be far off."}, "notes": ["The gradients are for atoms at rest. Vzz is the tensor's principal value of largest size. A coupling is the size of eQVzz/h, for the isotope's tabulated quadrupole moment Q (Stone, IAEA, INDC(NDS)-0833, 2021). A site's number counts its element's sites in the structure's order."], "caution": "Some of these results are doubtful; see the notes after them.", "structure": {"cell": {"a": 12.146, "b": 3.299, "c": 6.578, "beta": 105.01}, "sites": [["Zr", "4i", 0.0206, 0, 0.2656], ["Zr", "4i", 0.3232, 0, 0.3822], ["Ag", "4i", 0.336, 0, 0.9402]], "relaxed_in": "r²SCAN", "starting_structure": "a calculated one from the Alexandria database"}, "values": {"sites": {"Zr1": {"Vzz_1e21_V_per_m2": 1.61, "asymmetry": 0.47, "Vzz_axis": "along c (towards a neighbouring Zr)", "isotope": "91Zr", "quadrupole_coupling_size_MHz": 6.83, "highest_NQR_line_MHz": 1.97}, "Zr2": {"Vzz_1e21_V_per_m2": 4.34, "asymmetry": 0.97, "isotope": "91Zr", "quadrupole_coupling_size_MHz": 18.5, "highest_NQR_line_MHz": 4.91}, "Ag": {"Vzz_1e21_V_per_m2": -4.17, "asymmetry": 0.88}}}, "ground_state": {"method": "r²SCAN", "program": "dft", "energy_above_hull_meV_per_atom": 81, "magnetic_order": "none"}, "notes_on_the_results": {"notes": ["At Ag, a coarser mesh of k-points may change the gradient by up to a quarter, or by 0.04 × 10²¹ V/m² where it is small.", "Where the asymmetry is near 1, Vzz's sign and axis say little.", "The remaining notes are on the crystal's structure and ground state.", "The crystal lies 81 meV per atom above another structure of this formula, a measured one (COD 1509570) in space group I4/mmm."]}, "run_times": {"this_property": ["r²SCAN single point with electric field gradients, 2 runs (6 atoms): 21 s (1,600 k-points) and 96 s (3,600 k-points) on 16 vCPUs (Intel Xeon)."]}}